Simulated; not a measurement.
{"formula": "Sr2Au3Al4Si", "space_group": "P-4m2", "property": "relaxed structure and formation energy", "method": {"name": "r²SCAN", "program": "our DFT code", "known_error": "On alloys and other crystals with few anions or none in our tests, it missed measured formation enthalpies by 0.05 eV per atom and volumes by 1.5% on average. Its competing phases and elements may have used any of our builds. Put on one zero, their energies agreed within 0.13 meV per atom in nine of ten, but about one magnetic run in fifty ended in another state."}, "notes": ["A learned potential took the relaxation's first steps, and DFT finished it. No distortion of lower symmetry was looked for, except any that an order of spins or orbitals brings, so the crystal may be unstable against one.", "The values with spin–orbit coupling rest on a further run, with no atom moved. All the others leave it out. In our tests on six compounds, our DFT code and VASP differed by 0.01 eV per atom on average in the coupling's effect on the formation energy.", "The hull is built from a list of measured and predicted phases of these elements, in the same method. Most of those were relaxed by a learned potential and then loosely by DFT, which in a few left the potential's cell as it was.", "In our tests the cohesive energies of 22 transition metals missed by 0.4 eV per atom on average, and a compound carries its elements' errors in proportion.", "The states at the Fermi level are averaged over about 0.1 eV.", "A label such as Au1 counts that element's sites, in the structure's order.", "The formation energy is relative to fcc Sr (ferromagnetic in r²SCAN, unlike the real metal; the moments lower that metal by about 8 meV per Sr atom), fcc Au, fcc Al and diamond Si.", "Our list of phases has no other structure of this formula, so none was compared."], "values": {"formation_energy_eV_per_atom": -0.601, "energy_above_hull_meV_per_atom": 48, "cohesive_energy_eV_per_atom": 3.89, "band_gap_eV": 0.0, "states_at_fermi_level_per_eV_per_atom": 0.42, "unenhanced_sommerfeld_coefficient_mJ_per_K2_per_mol_of_atoms": 1.0, "density_g_per_cm3": 7.16, "volume_Å3_per_atom": 20.92, "magnetic_order": "none", "formation_energy_with_spin_orbit_eV_per_atom": -0.626, "band_gap_with_spin_orbit_eV": 0.0, "states_at_fermi_level_with_spin_orbit_per_eV_per_atom": 0.42, "dimensions_of_bonding": 3, "is_polar": false, "nearest_neighbours_Å": {"Au–Al": 2.56, "Al–Si": 2.62, "Sr–Al": 3.37}, "neighbours": {"Sr": "8 Al (4 at 3.37 and 4 at 3.49 Å), 6 Au (4 at 3.40 and 2 at 3.44 Å) and 2 Si at 3.44 Å", "Au1": "4 Al at 2.62 Å, 4 Si at 3.13 Å and 4 Sr at 3.44 Å [distorted cuboctahedron]", "Au2": "5 Al (1 at 2.56 and 4 at 2.61 Å) and 4 Sr at 3.40 Å", "Al1 and Al2": "4 Au at 2.61 Å, 4 Al at 3.13 Å and 4 Sr at 3.49 Å [distorted cuboctahedron]", "Al3": "3 Au (1 at 2.56 and 2 at 2.62 Å), 2 Si at 2.62 Å and 4 Sr at 3.37 Å", "Si": "4 Al at 2.62 Å, 4 Au at 3.13 Å and 4 Sr at 3.44 Å [distorted cuboctahedron]"}, "lowest_mixture_of_other_formulas": [{"formula": "SrAuAl2Si", "space_group": "I4mm", "share_of_atoms": 0.5, "formation_energy_eV_per_atom": -0.598, "structure_is_from": "our own calculations"}, {"formula": "SrAu2Al2", "space_group": "I4/mmm", "share_of_atoms": 0.5, "formation_energy_eV_per_atom": -0.701, "structure_is_from": "OQMD"}], "energy_above_that_mixture_meV_per_atom": 48}, "structure": {"cell": {"a": 4.43, "c": 10.662}, "sites": [["Sr", "2g", 0, 0.5, 0.2466], ["Au", "1a", 0, 0, 0], ["Au", "2g", 0, 0.5, 0.6293], ["Al", "1c", 0.5, 0.5, 0.5], ["Al", "1d", 0, 0, 0.5], ["Al", "2g", 0, 0.5, 0.8695], ["Si", "1b", 0.5, 0.5, 0]], "relaxed_in": "r²SCAN", "before_relaxation": {"source": "a calculated one from the Alexandria database", "space_group": "P-4m2", "cell": {"a": 4.44, "c": 10.821}, "sites": [["Sr", "2g", 0, 0.5, 0.2461], ["Au", "1a", 0, 0, 0], ["Au", "2g", 0, 0.5, 0.6302], ["Al", "1c", 0.5, 0.5, 0.5], ["Al", "1d", 0, 0, 0.5], ["Al", "2g", 0, 0.5, 0.8689], ["Si", "1b", 0.5, 0.5, 0]]}}, "notes_on_the_results": {"notes": ["No lower state came from starting with parallel spins."]}, "run_times": {"relaxation_and_ground_state": ["The learned potential PET-MAD, first guess at the structure, which DFT may not use (10 atoms): 13 s on 4 vCPUs (AMD EPYC).", "Our DFT code, r²SCAN single point, 5 runs (10 atoms): from 11 s (144 k-points, light settings) to 22 s (432 k-points) on 4 vCPUs (AMD EPYC), summing to 87 s.", "Our DFT code, r²SCAN relaxation, 2 runs (10 atoms): 12 s (196 k-points, 5 steps) and 13 s (432 k-points, 4 steps) on 16 vCPUs (AMD EPYC).", "Our DFT code, r²SCAN single point with band energies (10 atoms, 256 k-points, bands at 121 k-points): 12 s on 16 vCPUs (AMD EPYC).", "Our DFT code, r²SCAN single point with density of states (10 atoms, 147 k-points, 1,176-point k-mesh for the density of states): 12 s on 16 vCPUs (AMD EPYC).", "Our DFT code, r²SCAN+SOC single point with density of states (10 atoms, 147 k-points, 1,176-point k-mesh for the density of states): 31 s on 16 vCPUs (AMD EPYC).", "Together these used 28 vCPU-minutes."]}}